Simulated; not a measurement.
{"formula": "C20H17N3O3", "space_group": "P1", "property": "relaxed structure and formation energy", "method": {"name": "r²SCAN+rVV10", "program": "dft", "known_error": "On molecular and organic crystals with hydrogen in our tests, none with a Hubbard U, it put 14 formation energies 0.1 eV per atom below their measured enthalpies, and made volumes 5% too small, on average. Its competing phases and elements may have used any of our builds. Put on one zero, their energies agreed within 0.13 meV per atom in nine of ten, but about one magnetic run in fifty ended in another state."}, "notes": ["The hull is built from a list of measured and predicted phases of these elements, in the same method. Most of those were relaxed by a learned potential and then loosely by DFT, which in a few left the potential's cell as it was.", "The formation energy leaves out zero-point energy, which matters with so much hydrogen, and in our tests those of compounds rich in N–H bonds lay 0.06 to 0.19 eV per atom below their measured enthalpies.", "The cohesive energy is relative to free atoms, and not to free molecules.", "An organic compound can lie far above the hull and still keep, since its bonds change only over high barriers.", "The groups are judged by their atoms' distances, and leave out bonds to metals.", "A label such as C1 counts that element's sites, in the structure's order.", "The formation energy is relative to graphite, H₂ molecules, O₂ molecules and N₂ molecules.", "Our list of phases has no other structure of this formula, so none was compared.", "In a crystal of molecules, the gap in r²SCAN+rVV10 was typically 35 to 45% narrower than by G₀W₀ in our tests."], "values": {"formation_energy_eV_per_atom": -0.07, "energy_above_hull_meV_per_atom": 275, "cohesive_energy_eV_per_atom": 5.11, "band_gap_eV": 3.16, "gap_is_direct": false, "least_direct_gap_eV": 3.18, "density_g_per_cm3": 1.43, "volume_Å3_per_atom": 9.39, "magnetic_order": "none", "covalent_groups_of_non_metals_per_formula_unit": {"C20H17N2": 1, "NO3": 1}, "dimensions_of_bonding": 0, "is_polar": true, "nearest_neighbours_Å": {"H–N": 1.06, "C–H": 1.08, "O–N": 1.24, "C–N": 1.34, "C–C": 1.39}, "neighbours": {"C1 and C20": "1 N at 1.38 to 1.39 Å and 2 C at 1.39 to 1.40 Å", "C2, C3, C4, C5, C6, C7, C8, C9, C10, C11, C14, C16, C18 and C19": "1 H at 1.08 to 1.09 Å and 2 C at 1.39 to 1.41 Å (C–C–C 116 to 122°)", "C12 and C17": "3 C at 1.39 to 1.50 Å", "C13": "2 H at 1.09 and 1.10 Å (108° apart), 1 N at 1.46 Å and 1 C at 1.50 Å (N–C–C 115°)", "C15": "2 N at 1.34 and 1.35 Å and 1 C at 1.45 Å", "H1, H2, H3, H4, H5, H6, H7, H8, H9, H10, H11, H12, H13, H14, H16 and H17": "1 C at 1.08 to 1.10 Å", "H15": "1 N at 1.06 Å, facing 1 O at 1.62 Å (N–H···O 177°)", "O1, O2 and O3": "1 N at 1.24 to 1.28 Å", "N1": "3 O (2 at 1.24 and 1 at 1.28 Å)", "N2": "3 C (1 at 1.35, 1 at 1.39 and 1 at 1.46 Å)", "N3": "1 H at 1.06 Å and 2 C at 1.34 and 1.38 Å (C–N–C 109°)"}, "lowest_mixture_of_other_formulas": [{"formula": "NH3·H2O", "space_group": "Pbca", "share_of_atoms": 0.488, "formation_energy_eV_per_atom": -0.675}, {"formula": "C", "share_of_atoms": 0.454}, {"formula": "CH4", "space_group": "I-43m", "share_of_atoms": 0.058, "formation_energy_eV_per_atom": -0.258, "structure_is_from": "the Materials Project"}], "energy_above_that_mixture_meV_per_atom": 275}, "measured": ["The calculation began from the structure of COD 7206748 (Wang et al., CrystEngComm, 2011, doi:10.1039/c1ce05860f).", "Measured: volume 10.45 Å³/atom (293 K, diffraction)."], "structure": {"cell": {"a": 5.413, "b": 8.821, "c": 9.292, "alpha": 68.12, "beta": 79.55, "gamma": 82}, "sites": [["C", "1a", 0, 0, 0], ["C", "1a", 0.0194, 0.1778, 0.5335], ["C", "1a", 0.1089, 0.2613, -0.0042], ["C", "1a", 0.1073, 0.6894, 0.535], ["C", "1a", 0.134, 0.6894, 0.3832], ["C", "1a", 0.2113, 0.9865, 0.8944], ["C", "1a", 0.271, 0.7725, 0.5732], ["C", "1a", 0.3204, 0.2471, 0.8903], ["C", "1a", 0.3204, 0.7738, 0.2697], ["C", "1a", 0.3717, 0.1115, 0.8418], ["C", "1a", 0.4539, 0.861, 0.4598], ["C", "1a", 0.4765, 0.864, 0.306], ["C", "1a", 0.6031, 0.2211, 0.2283], ["C", "1a", 0.6027, 0.3679, 0.4094], ["C", "1a", 0.6715, 0.952, 0.1864], ["C", "1a", 0.6967, 0.3965, 0.5255], ["C", "1a", 0.7159, 0.2441, 0.3545], ["C", "1a", 0.9066, 0.3013, 0.5879], ["C", "1a", 0.9241, 0.1487, 0.4175], ["C", "1a", 0.9527, 0.1332, 0.0512], ["H", "1a", -0.0397, 0.6248, 0.6237], ["H", "1a", 0.0113, 0.6212, 0.3541], ["H", "1a", 0.0684, 0.3652, 0.0342], ["H", "1a", 0.1821, 0.1032, 0.5818], ["H", "1a", 0.2522, 0.8813, 0.8584], ["H", "1a", 0.2565, 0.7675, 0.6925], ["H", "1a", 0.3457, 0.7711, 0.1524], ["H", "1a", 0.4503, 0.3424, 0.8463], ["H", "1a", 0.4108, 0.1845, 0.2711], ["H", "1a", 0.5417, 0.1034, 0.7622], ["H", "1a", 0.44, 0.4419, 0.3604], ["H", "1a", 0.5828, 0.9229, 0.4918], ["H", "1a", 0.5946, 0.3372, 0.129], ["H", "1a", 0.6062, 0.4929, 0.5675], ["H", "1a", 0.8032, 0.7799, 0.0721], ["H", "1a", 0.9811, 0.3228, 0.6787], ["H", "1a", 1.0123, 0.0505, 0.3773], ["O", "1a", 0.6516, 0.5446, 0.8684], ["O", "1a", 0.7453, 0.7941, 0.8118], ["O", "1a", 0.7751, 0.6121, 0.0448], ["N", "1a", 0.7231, 0.6513, 0.9056], ["N", "1a", 0.743, 0.1003, 0.1656], ["N", "1a", 0.8196, 0.8924, 0.0848]], "relaxed_in": "r²SCAN+rVV10", "before_relaxation": {"source": "a measured one from the Crystallography Open Database", "space_group": "P1", "cell": {"a": 5.707, "b": 8.886, "c": 9.503, "alpha": 71.73, "beta": 79.38, "gamma": 84.2}, "sites": [["C", "1a", 0, 0, 0], ["C", "1a", 0.0015, 0.1882, 0.5324], ["C", "1a", 0.1036, 0.2603, 0.0002], ["C", "1a", 0.1286, 0.7038, 0.5082], ["C", "1a", 0.1488, 0.7011, 0.3629], ["C", "1a", 0.1983, 0.9835, 0.8957], ["C", "1a", 0.2745, 0.7851, 0.5489], ["C", "1a", 0.3104, 0.2443, 0.8952], ["C", "1a", 0.3299, 0.7848, 0.2544], ["C", "1a", 0.3525, 0.1081, 0.8445], ["C", "1a", 0.4578, 0.8713, 0.4438], ["C", "1a", 0.4831, 0.8744, 0.2938], ["C", "1a", 0.6175, 0.2246, 0.2297], ["C", "1a", 0.6198, 0.3699, 0.415], ["C", "1a", 0.6766, 0.9601, 0.1797], ["C", "1a", 0.6975, 0.3972, 0.5328], ["C", "1a", 0.7191, 0.2508, 0.3551], ["C", "1a", 0.8991, 0.3081, 0.589], ["C", "1a", 0.9165, 0.1581, 0.4136], ["C", "1a", 0.9535, 0.1335, 0.053], ["H", "1a", 0.0097, 0.6473, 0.5804], ["H", "1a", 0.0441, 0.6445, 0.3368], ["H", "1a", 0.0708, 0.3504, 0.0317], ["H", "1a", 0.1281, 0.1259, 0.5727], ["H", "1a", 0.2263, 0.8947, 0.8621], ["H", "1a", 0.2546, 0.7847, 0.6484], ["H", "1a", 0.3489, 0.7812, 0.1561], ["H", "1a", 0.4191, 0.3242, 0.8592], ["H", "1a", 0.4537, 0.1945, 0.2674], ["H", "1a", 0.4885, 0.1018, 0.7749], ["H", "1a", 0.4951, 0.4341, 0.3741], ["H", "1a", 0.5609, 0.9257, 0.4737], ["H", "1a", 0.614, 0.3247, 0.1505], ["H", "1a", 0.619, 0.4734, 0.5753], ["H", "1a", 0.7695, 0.842, 0.0513], ["H", "1a", 0.9613, 0.3307, 0.6636], ["H", "1a", 0.9892, 0.0783, 0.3743], ["O", "1a", 0.6845, 0.5346, 0.8583], ["O", "1a", 0.7385, 0.7724, 0.8191], ["O", "1a", 0.7675, 0.6161, 0.0344], ["N", "1a", 0.7166, 0.642, 0.9057], ["N", "1a", 0.7456, 0.103, 0.1627], ["N", "1a", 0.8217, 0.8943, 0.0817]]}}, "notes_on_the_results": {"notes": ["DFT reaches this structure both by itself and after a learned potential has taken the relaxation's first steps. No distortion of lower symmetry was looked for, except any that an order of spins or orbitals brings, so the crystal may be unstable against one.", "Its volume ends 10% smaller than in the measured structure from which it began. The calculation leaves out thermal and zero-point expansion.", "The strongest bonds, judged by their lengths, form separate C₂₀H₁₇N₂ and NO₃ groups, and the shortest contact between those is H–O at 1.62 Å. Between atoms other than H it is O–N at 2.68 Å.", "No moments survive from a start with parallel spins.", "The band gap is indirect, from the zone-boundary point k = (0, 0.5, 0) to a point near k = (0.2, 0.42, 0.66). The least direct gap lies at the zone-boundary point k = (0, 0.5, 0.5). Here k is in the reciprocal axes of the conventional cell."]}, "run_times": {"relaxation_and_ground_state": ["The learned potential PET-MAD, first guess at the structure, which DFT may not use (43 atoms): 56 s on 4 vCPUs (AMD EPYC).", "r²SCAN+rVV10 single point, 2 runs (43 atoms, 24 k-points, spin-polarised): 13 to 20 s each on 16 vCPUs (AMD EPYC).", "r²SCAN+rVV10 relaxation, 5 runs (43 atoms): from 8 s (16 k-points, 2 steps) to 30 s (24 k-points, 15 steps) on 16 vCPUs (AMD EPYC), summing to 91 s.", "r²SCAN+rVV10 single point with band energies, 2 runs (43 atoms, 30 k-points): 24 s (bands at 113 k-points) and 24 s (bands at 84 k-points) on 16 vCPUs (AMD EPYC).", "Together these used 50 vCPU-minutes."]}}